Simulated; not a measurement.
{"formula": "K2SrZn2H8", "space_group": "R-3m", "property": "band gap", "method": {"name": "HSE06, without phonons or spin–orbit coupling, but for the values that name the coupling", "program": "dft", "known_error": "In our tests on crystals other than halides to which it gave 4 to 6 eV, HSE06 missed 14 measured band gaps by 0.4 eV on average, nearly always too narrow, and 28 edges of absorption by as much, either way."}, "notes": ["HSE06's band edges were sought on its k-mesh, at points where the ground state's bands lie at or near their edges, and where its own levels pointed to a narrower gap. So a place that symmetry doesn't fix is usually taken from those bands, and is only rough.", "Coordinates of k are in the reciprocal axes of the conventional cell."], "structure": {"cell": {"a": 5.408, "c": 21.438}, "sites": [["K", "6c", 0, 0, 0.2032], ["Sr", "3a", 0, 0, 0], ["Zn", "6c", 0, 0, 0.4019], ["H", "6c", 0, 0, 0.3258], ["H", "18h", 0.1654, 0.8346, 0.573]], "relaxed_in": "r²SCAN", "starting_structure": "a calculated one, made by putting other elements into a structure from the Materials Project or the Crystallography Open Database and relaxing it with the learned potential PET-OMat"}, "values": {"band_gap_eV": 4.95, "gap_type": "indirect", "valence_top_at": "near k = (0.19, 0.19, 0)", "conduction_bottom_at": "zone-boundary point k = (0, 0, 1.5)", "least_direct_gap_eV": 5.16, "least_direct_gap_at": "near k = (0.33, 0.34, 0.05)", "band_gap_with_spin_orbit_eV": 4.94}, "ground_state": {"method": "r²SCAN", "program": "dft", "energy_above_hull_meV_per_atom": 10, "band_gap_eV": 4.3, "magnetic_order": "none"}, "notes_on_the_results": {"notes": ["The gap with spin–orbit coupling is HSE06's, less the 0.01 eV that the coupling takes from the gap in r²SCAN on this structure."]}, "run_times": {"this_property": ["HSE06 single point with band energies (13 atoms, 36 k-points, bands at 6 k-points): 10 s on 16 vCPUs (Intel Xeon).", "r²SCAN+SOC single point with band energies (13 atoms, 108 k-points, with a search for the band edges over many further k-points): 6 s on 16 vCPUs (AMD EPYC).", "Together these used 4.3 vCPU-minutes.", "Of these, the runs added for a study of the band edges with spin–orbit coupling (methods run: r²SCAN+SOC) used 96 vCPU-seconds.", "A calculation may also rest on runs that weren't added for it."]}}